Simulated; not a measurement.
{"material": "NaTaO₃/KTa₀.₇₅Nb₀.₂₅O₃ on Ba₀.₅Sr₀.₅TiO₃(001)", "family": "junctions of perovskite oxides", "design": {"substrate": "Ba0.5Sr0.5TiO3", "face": "001", "first": "NaTaO3", "second": "KTa0.75Nb0.25O3"}, "junction": "NaTaO₃/KTa₀.₇₅Nb₀.₂₅O₃ on Ba₀.₅Sr₀.₅TiO₃(001)", "structure": "perovskite", "substrate": "Ba₀.₅Sr₀.₅TiO₃", "face": "(001)", "method": {"program": "dft", "version": "0.2.0 for most permittivities and relaxations of superlattices", "settings": "PAW at 520 eV. Each layer is relaxed in r²SCAN as a strained bulk crystal. Its band edges are those of a dielectric-dependent hybrid, which is PBE0 with its share of exact exchange set once to the inverse of the layer's electronic permittivity in r²SCAN. r²SCAN adds the shifts from a finer k-mesh and from spin–orbit coupling. The potentials at the atoms of an r²SCAN superlattice line up the two layers, whose middles are held while the interfaces relax, and the barriers are the mean of its two interfaces'."}, "check_against_measurements": {"summary": "The barrier for holes was compared with five measured junctions (Schafranek et al., 2011; Treske et al., 2015; Baniecki et al., 2017; Kim et al., 2019; Hoffmann et al., 2026), which are too few for a verdict. Two of the five are photoemission values that their authors think 0.3 and 0.4 eV too small, and two more junctions were left out since laboratories disagree. Its mean error was 0.58 eV in a value, more than the measured values' mean size of 0.34 eV, and 0.43 eV in a change between two junctions, which beats predicting no change (0.73 eV) only through one of the five. Two barriers calculated as 1.1 eV were measured as 0.16 and 0.30 eV, and one calculated as −0.54 eV as 0.15 eV. HSE06, which hadn't been chosen beforehand, did better on the same five, with 0.37 eV in a value and 0.16 eV in a change. The barrier for electrons did worse than predicting no change, with a mean error of 1.2 eV on six junctions, whose values were derived from valence offsets and gaps, or from tunnelling fits that their authors call underestimates (Kim et al., 2017 and 2019; Cho et al., 2021). Alloys and the gaps are unchecked.", "properties": {"barrier for holes": {"bar": "missed, with too few cases, an error in a change of 0.43 eV, against a bar of 0.35 and 0.73 for predicting no change, and an error in a value of 0.58 eV, against a bar of 0.17", "least_change_taken_as_resolved": "0.75 eV"}}, "failed": {"barrier for electrons": "an error in a change of 0.83 eV, against a bar of 0.13 and 0.27 for predicting no change"}}, "warnings": "An alloy is one small ordered cell, the interfaces are undoped, and the atoms don't vibrate. Whether a layer could be grown, or would relax its strain, separate or take another structure, is untested. Each bulk layer keeps a centre of inversion, so a ferroelectric is calculated unpolarised. The superlattice's free planes can polarise. In five junctions with a titanate, barring their moves in the plane changed the r²SCAN line-up by up to 0.05 eV. Relaxed in the DFT code's r²SCAN, eleven alloys' lattice constants lay from 0.1% below to 0.8% above the interpolated ones, so an alloy's strains can be out by that much. Two B cations in equal amounts are in rock-salt order, whose gap may be far from a random alloy's. The layers share an AO plane at one interface and a BO₂ plane at the other, and the barriers are the mean of the two. Those planes leave no charge even where the cations' valences differ, so any electron gas is left out.", "definitions": "The barrier for electrons is the second layer's conduction edge less the first's, and that for holes is the first's valence edge less the second's. Of the four methods, the last is the result, and the only one that the check against measurements speaks of. The substrate only sets the lattice in the plane. Strain is positive under tension, against a lattice that in an alloy is interpolated linearly between calculated ones.", "barriers_from_the_first_layer_into_the_second_eV": {"r²SCAN": {"electrons": -0.632, "holes": -0.002}, "HSE06": {"electrons": -0.696, "holes": 0.018}, "dielectric-dependent hybrid": {"electrons": -0.725, "holes": -0.062}, "that hybrid with spin–orbit coupling": {"electrons": -0.651, "holes": -0.069}}, "calculated_alignment": "between straddling and staggered, as one barrier is under 0.1 eV", "layers": [{"material": "NaTaO₃", "is_an_ordered_model_of_an_alloy": false, "strains_along_the_cell_vectors_in_the_plane_percent": [1.75, 1.75], "principal_strains_in_the_plane_percent": [1.75, 1.75], "strain_along_the_growth_percent": -0.37, "mean_bonds_A": {"Ta–O": 1.99}, "mean_B_O_B_angles_degrees": {"in the plane": 162.4, "across the plane": 157.2}, "electronic_permittivity_r2scan": 4.75, "share_of_exact_exchange": 0.21, "orbitals_of_the_edges_r2scan": {"valence": {"O 2p": 0.998}, "conduction": {"O 2p": 0.023, "Ta 5d": 0.973}}, "gap_eV": {"r²SCAN": 2.974, "HSE06": 3.942, "dielectric-dependent hybrid": 4.339, "that hybrid with spin–orbit coupling": 4.221}, "structure_before_relaxing_A": {"symbols": ["O", "O", "O", "O", "O", "O", "O", "O", "O", "O", "O", "O", "Ta", "Ta", "Ta", "Ta", "Na", "Na", "Na", "Na"], "cell": [[5.586, 0.0, 0.0], [0.0, 5.586, 0.0], [0.0, 0.0, 7.684654]], "positions": [[1.25685, 1.53615, -0.192092], [4.04985, 1.25685, 0.192092], [1.53615, 4.32915, -0.192092], [4.32915, 4.04985, 0.192092], [0.279335, 0.0, 1.921163], [2.513665, 2.793, 1.921163], [1.25685, 1.53615, 4.034419], [4.04985, 1.25685, 3.650235], [1.53615, 4.32915, 4.034419], [4.32915, 4.04985, 3.650235], [-0.279335, 0.0, 5.76349], [3.072335, 2.793, 5.76349], [0.0, 0.0, 0.0], [2.793, 2.793, 0.0], [0.0, 0.0, 3.842327], [2.793, 2.793, 3.842327], [2.793, 0.0, 1.921163], [0.0, 2.793, 1.921163], [2.793, 0.0, 5.76349], [0.0, 2.793, 5.76349]]}, "structure_after_relaxing_A": {"symbols": ["O", "O", "O", "O", "O", "O", "O", "O", "O", "O", "O", "O", "Ta", "Ta", "Ta", "Ta", "Na", "Na", "Na", "Na"], "cell": [[5.586, 0.0, 0.0], [0.0, 5.586, 0.0], [0.0, 0.0, 7.736377]], "positions": [[1.299662, 1.492372, 7.463238], [4.092662, 1.300628, 0.27314], [1.493338, 4.285372, 7.463238], [4.286338, 4.093628, 0.27314], [0.388693, 0.038712, 1.934094], [2.404307, 2.831712, 1.934094], [1.299662, 1.492372, 4.141328], [4.092662, 1.300628, 3.595049], [1.493338, 4.285372, 4.141328], [4.286338, 4.093628, 3.595049], [5.197307, -0.038712, 5.802283], [3.181693, 2.754288, 5.802283], [0.0, -0.0, 0.0], [2.793, 2.793, 0.0], [0.0, 0.0, 3.868189], [2.793, 2.793, 3.868189], [2.82921, -0.072388, 1.934094], [-0.03621, 2.720612, 1.934094], [2.75679, 0.072388, 5.802283], [0.03621, 2.865388, 5.802283]]}}, {"material": "KTa₀.₇₅Nb₀.₂₅O₃", "is_an_ordered_model_of_an_alloy": true, "strains_along_the_cell_vectors_in_the_plane_percent": [-1.05, -1.05], "principal_strains_in_the_plane_percent": [-1.05, -1.05], "strain_along_the_growth_percent": 0.4, "mean_bonds_A": {"Ta–O": 1.984, "Nb–O": 1.986}, "mean_B_O_B_angles_degrees": {"in the plane": 180.0, "across the plane": 180.0}, "electronic_permittivity_r2scan": 5.07, "share_of_exact_exchange": 0.197, "orbitals_of_the_edges_r2scan": {"valence": {"O 2p": 1.0}, "conduction": {"Ta 5d": 0.443, "Nb 4d": 0.552}}, "gap_eV": {"r²SCAN": 2.34, "HSE06": 3.264, "dielectric-dependent hybrid": 3.552, "that hybrid with spin–orbit coupling": 3.5}, "structure_before_relaxing_A": {"symbols": ["O", "O", "O", "O", "O", "O", "O", "O", "O", "O", "O", "O", "Ta", "Ta", "Ta", "Nb", "K", "K", "K", "K"], "cell": [[5.586, 0.0, 0.0], [0.0, 5.586, 0.0], [0.0, 0.0, 8.033484]], "positions": [[1.25685, 1.53615, -0.200843], [4.04985, 1.25685, 0.200843], [1.53615, 4.32915, -0.200843], [4.32915, 4.04985, 0.200843], [0.279292, 0.0, 2.008371], [2.513708, 2.793, 2.008371], [1.25685, 1.53615, 4.217585], [4.04985, 1.25685, 3.815899], [1.53615, 4.32915, 4.217585], [4.32915, 4.04985, 3.815899], [-0.279292, 0.0, 6.025113], [3.072292, 2.793, 6.025113], [0.0, 0.0, 0.0], [2.793, 2.793, 0.0], [0.0, 0.0, 4.016742], [2.793, 2.793, 4.016742], [2.793, 0.0, 2.008371], [0.0, 2.793, 2.008371], [2.793, 0.0, 6.025113], [0.0, 2.793, 6.025113]]}, "structure_after_relaxing_A": {"symbols": ["O", "O", "O", "O", "O", "O", "O", "O", "O", "O", "O", "O", "Ta", "Ta", "Ta", "Nb", "K", "K", "K", "K"], "cell": [[5.586, 0.0, 0.0], [0.0, 5.586, 0.0], [5e-06, 2.3e-05, 8.014648]], "positions": [[1.396126, 1.39626, 8.014619], [4.189767, 1.396124, 3.8e-05], [1.396238, 4.189899, 8.01461], [4.189879, 4.189763, 2.9e-05], [5.2e-05, 4e-06, 2.004438], [2.792972, 2.793003, 2.00115], [1.396099, 1.396135, 4.007357], [4.189876, 1.396101, 4.007289], [1.396129, 4.189922, 4.007359], [4.189906, 4.189888, 4.007291], [5.585953, 1.9e-05, 6.01021], [2.793032, 2.793021, 6.013498], [-0.0, -0.0, -0.0], [2.793, 2.793, -0.0], [2e-06, 1.2e-05, 4.007324], [2.793002, 2.793012, 4.007324], [2.79301, 1e-06, 2.006579], [1.8e-05, 2.793013, 2.006586], [2.792995, 2.2e-05, 6.008069], [-1.3e-05, 2.793011, 6.008062]]}}], "superlattice": {"thicknesses_A": {"KTa₀.₇₅Nb₀.₂₅O₃": 22.0, "NaTaO₃": 25.1}, "atoms_held": [1, 3, 6, 8, 11, 14, 17, 20, 23, 26, 29, 31, 34, 36, 39, 42, 45, 48, 51, 53, 56, 59, 63, 66, 70, 73, 76, 79, 82, 85, 89, 92, 95, 98, 102, 105, 108, 111, 115, 118], "structure_before_relaxing_A": {"symbols": ["O", "O", "O", "O", "O", "O", "O", "O", "O", "O", "O", "O", "O", "O", "O", "O", "O", "O", "O", "O", "O", "O", "O", "O", "O", "O", "O", "O", "O", "O", "O", "O", "O", "Ta", "Ta", "Ta", "Ta", "Ta", "Ta", "Ta", "Ta", "Nb", "Nb", "Nb", "K", "K", "K", "K", "K", "K", "K", "K", "K", "K", "K", "O", "O", "O", "O", "O", "O", "O", "O", "O", "O", "O", "O", "O", "O", "O", "O", "O", "O", "O", "O", "O", "O", "O", "O", "O", "O", "O", "O", "O", "O", "O", "O", "O", "O", "O", "O", "O", "O", "O", "Ta", "Ta", "Ta", "Ta", "Ta", "Ta", "Ta", "Ta", "Ta", "Ta", "Ta", "Ta", "Ta", "Na", "Na", "Na", "Na", "Na", "Na", "Na", "Na", "Na", "Na", "Na", "Na", "Na"], "cell": [[5.586, 0.0, 0.0], [0.0, 5.586, 0.0], [1.4e-05, 6.3e-05, 47.183507]], "positions": [[1.396135, 1.3963, 47.183478], [1.396126, 1.39626, 8.014619], [1.396131, 1.396283, 16.029267], [4.189772, 1.396147, 8.014686], [4.189777, 1.39617, 16.029334], [1.396247, 4.189939, 47.183469], [1.396238, 4.189899, 8.01461], [1.396243, 4.189922, 16.029258], [4.189884, 4.189786, 8.014677], [4.189889, 4.189809, 16.029325], [5.2e-05, 4e-06, 2.004438], [5.7e-05, 2.7e-05, 10.019086], [6.2e-05, 5e-05, 18.033734], [2.792972, 2.793003, 2.00115], [2.792977, 2.793026, 10.015798], [2.792982, 2.793049, 18.030446], [1.396099, 1.396135, 4.007357], [1.396104, 1.396158, 12.022005], [1.396109, 1.396181, 20.036653], [4.189876, 1.396101, 4.007289], [4.189881, 1.396124, 12.021937], [4.189886, 1.396147, 20.036585], [1.396129, 4.189922, 4.007359], [1.396134, 4.189945, 12.022007], [1.396139, 4.189968, 20.036655], [4.189906, 4.189888, 4.007291], [4.189911, 4.189911, 12.021939], [4.189916, 4.189934, 20.036587], [5.585953, 1.9e-05, 6.01021], [5.585958, 4.2e-05, 14.024858], [2.793032, 2.793021, 6.013498], [2.793037, 2.793044, 14.028146], [2.793042, 2.793067, 22.042794], [0.0, -0.0, -0.0], [5e-06, 2.3e-05, 8.014648], [1e-05, 4.6e-05, 16.029296], [2.793005, 2.793023, 8.014648], [2.79301, 2.793046, 16.029296], [2e-06, 1.2e-05, 4.007324], [7e-06, 3.5e-05, 12.021972], [1.2e-05, 5.8e-05, 20.03662], [2.793002, 2.793012, 4.007324], [2.793007, 2.793035, 12.021972], [2.793012, 2.793058, 20.03662], [2.79301, 5.586001, 2.006579], [2.793015, 2.4e-05, 10.021227], [2.79302, 4.7e-05, 18.035875], [1.8e-05, 2.793013, 2.006586], [2.3e-05, 2.793036, 10.021234], [2.8e-05, 2.793059, 18.035882], [2.792995, 2.2e-05, 6.008069], [2.793, 4.5e-05, 14.022717], [5.585987, 2.793011, 6.008062], [5.585992, 2.793034, 14.02271], [5.585997, 2.793057, 22.037358], [1.299676, 1.492435, 23.701237], [1.299676, 1.492435, 31.437614], [1.299676, 1.492435, 39.173991], [4.092676, 1.300691, 24.247516], [4.092676, 1.300691, 31.983893], [4.092676, 1.300691, 39.72027], [4.092662, 1.300628, 0.27314], [1.493352, 4.285435, 23.701237], [1.493352, 4.285435, 31.437614], [1.493352, 4.285435, 39.173991], [4.286352, 4.093691, 24.247516], [4.286352, 4.093691, 31.983893], [4.286352, 4.093691, 39.72027], [4.286338, 4.093628, 0.27314], [0.388707, 0.038775, 25.90847], [0.388707, 0.038775, 33.644847], [0.388707, 0.038775, 41.381224], [2.404321, 2.831775, 25.90847], [2.404321, 2.831775, 33.644847], [2.404321, 2.831775, 41.381224], [1.299676, 1.492435, 28.115704], [1.299676, 1.492435, 35.852081], [1.299676, 1.492435, 43.588458], [4.092676, 1.300691, 27.569425], [4.092676, 1.300691, 35.305802], [4.092676, 1.300691, 43.042179], [1.493352, 4.285435, 28.115704], [1.493352, 4.285435, 35.852081], [1.493352, 4.285435, 43.588458], [4.286352, 4.093691, 27.569425], [4.286352, 4.093691, 35.305802], [4.286352, 4.093691, 43.042179], [5.197321, 5.547351, 22.040282], [5.197321, 5.547351, 29.776659], [5.197321, 5.547351, 37.513036], [5.197321, 5.547351, 45.249413], [3.181707, 2.754351, 29.776659], [3.181707, 2.754351, 37.513036], [3.181707, 2.754351, 45.249413], [1.4e-05, 6.3e-05, 23.974376], [1.4e-05, 6.3e-05, 31.710753], [1.4e-05, 6.3e-05, 39.44713], [2.793014, 2.793063, 23.974376], [2.793014, 2.793063, 31.710753], [2.793014, 2.793063, 39.44713], [2.793, 2.793, -0.0], [1.4e-05, 6.3e-05, 27.842565], [1.4e-05, 6.3e-05, 35.578942], [1.4e-05, 6.3e-05, 43.315319], [2.793014, 2.793063, 27.842565], [2.793014, 2.793063, 35.578942], [2.793014, 2.793063, 43.315319], [2.829224, 5.513675, 25.90847], [2.829224, 5.513675, 33.644847], [2.829224, 5.513675, 41.381224], [5.549804, 2.720675, 25.90847], [5.549804, 2.720675, 33.644847], [5.549804, 2.720675, 41.381224], [2.756804, 0.072451, 22.040282], [2.756804, 0.072451, 29.776659], [2.756804, 0.072451, 37.513036], [2.756804, 0.072451, 45.249413], [0.036224, 2.865451, 29.776659], [0.036224, 2.865451, 37.513036], [0.036224, 2.865451, 45.249413]]}, "structure_after_relaxing_A": {"symbols": ["O", "O", "O", "O", "O", "O", "O", "O", "O", "O", "O", "O", "O", "O", "O", "O", "O", "O", "O", "O", "O", "O", "O", "O", "O", "O", "O", "O", "O", "O", "O", "O", "O", "Ta", "Ta", "Ta", "Ta", "Ta", "Ta", "Ta", "Ta", "Nb", "Nb", "Nb", "K", "K", "K", "K", "K", "K", "K", "K", "K", "K", "K", "O", "O", "O", "O", "O", "O", "O", "O", "O", "O", "O", "O", "O", "O", "O", "O", "O", "O", "O", "O", "O", "O", "O", "O", "O", "O", "O", "O", "O", "O", "O", "O", "O", "O", "O", "O", "O", "O", "O", "Ta", "Ta", "Ta", "Ta", "Ta", "Ta", "Ta", "Ta", "Ta", "Ta", "Ta", "Ta", "Ta", "Na", "Na", "Na", "Na", "Na", "Na", "Na", "Na", "Na", "Na", "Na", "Na", "Na"], "cell": [[5.586, 0.0, 0.0], [0.0, 5.586, 0.0], [1.4e-05, 6.3e-05, 47.183507]], "positions": [[1.402953, 1.388552, 47.054318], [1.396126, 1.39626, 8.014619], [1.394043, 1.397969, 16.015788], [4.189772, 1.396147, 8.014686], [4.188411, 1.397623, 16.036852], [1.391653, 4.182805, 47.055749], [1.396238, 4.189899, 8.01461], [1.394396, 4.190761, 16.012379], [4.189884, 4.189786, 8.014677], [4.18773, 4.191396, 16.034389], [0.07573, -0.003496, 2.016111], [5.7e-05, 2.7e-05, 10.019086], [0.032734, -0.008213, 18.024317], [2.723282, 2.789113, 2.009694], [2.792977, 2.793026, 10.015798], [2.754135, 2.795877, 18.021856], [1.41284, 1.386481, 4.038695], [1.396104, 1.396158, 12.022005], [1.412427, 1.367049, 20.091098], [4.205704, 1.3961, 3.989539], [4.189881, 1.396124, 12.021937], [4.180664, 1.378774, 19.961738], [1.412917, 4.191157, 4.038621], [1.396134, 4.189945, 12.022007], [1.406882, 4.189883, 20.100117], [4.207223, 4.179463, 3.989576], [4.189911, 4.189911, 12.021939], [4.202347, 4.170647, 19.981052], [5.579446, -0.002065, 6.013828], [5.585958, 4.2e-05, 14.024858], [2.806183, 2.791032, 6.017486], [2.793037, 2.793044, 14.028146], [2.923182, 2.730376, 22.000276], [-0.018632, -0.030128, 0.011478], [5e-06, 2.3e-05, 8.014648], [0.003554, 0.005618, 16.024592], [2.793005, 2.793023, 8.014648], [2.79163, 2.799604, 16.024533], [-0.031865, -0.004671, 4.012531], [7e-06, 3.5e-05, 12.021972], [-0.009348, 0.063636, 20.02316], [2.750534, 2.788335, 4.01385], [2.793007, 2.793035, 12.021972], [2.80225, 2.859991, 20.023774], [2.78642, 5.576506, 2.017228], [2.793015, 2.4e-05, 10.021227], [2.791482, 0.018885, 18.027439], [-0.010566, 2.783656, 2.017483], [2.3e-05, 2.793036, 10.021234], [0.000974, 2.80739, 18.024384], [2.78818, -0.002058, 6.013389], [2.793, 4.5e-05, 14.022717], [5.576254, 2.790823, 6.012372], [5.585992, 2.793034, 14.02271], [5.595721, 2.837031, 21.994058], [1.351936, 1.472853, 23.859845], [1.299676, 1.492435, 31.437614], [1.259846, 1.542282, 39.176354], [4.131663, 1.317899, 24.160696], [4.092676, 1.300691, 31.983893], [4.043831, 1.263136, 39.711708], [4.20378, 1.406485, 0.110498], [1.547691, 4.322716, 23.771467], [1.493352, 4.285435, 31.437614], [1.533351, 4.335265, 39.17697], [4.323229, 4.086864, 24.151989], [4.286352, 4.093691, 31.983893], [4.335449, 4.056188, 39.712039], [4.177124, 4.199296, 0.112002], [0.331954, -0.031436, 25.91894], [0.388707, 0.038775, 33.644847], [0.363851, 0.093709, 41.372465], [2.475112, 2.839714, 25.915732], [2.404321, 2.831775, 33.644847], [2.429724, 2.885097, 41.372482], [1.267518, 1.521402, 28.086188], [1.299676, 1.492435, 35.852081], [1.222164, 1.580689, 43.533581], [4.057185, 1.260383, 27.581228], [4.092676, 1.300691, 35.305802], [4.023835, 1.251279, 43.077972], [1.533252, 4.315108, 28.122084], [1.493352, 4.285435, 35.852081], [1.571852, 4.373767, 43.531317], [4.333837, 4.047973, 27.618714], [4.286352, 4.093691, 35.305802], [4.356274, 4.04442, 43.07615], [5.412061, 5.595922, 22.003362], [5.202696, 5.53557, 29.780762], [5.197321, 5.547351, 37.513036], [5.314074, 5.59178, 45.245979], [3.178177, 2.71817, 29.781655], [3.181707, 2.754351, 37.513036], [3.068618, 2.802164, 45.245008], [0.011849, 0.054756, 23.977963], [1.4e-05, 6.3e-05, 31.710753], [0.006455, -0.079786, 39.442488], [2.789989, 2.861854, 23.974945], [2.793014, 2.793063, 31.710753], [2.786399, 2.713103, 39.442405], [2.799973, 2.762911, 0.00965], [-0.023364, 0.088869, 27.849836], [1.4e-05, 6.3e-05, 35.578942], [0.024797, -0.098515, 43.301854], [2.803157, 2.889047, 27.856843], [2.793014, 2.793063, 35.578942], [2.767668, 2.694685, 43.302322], [2.771897, 5.650087, 25.870234], [2.829224, 5.513675, 33.644847], [2.832076, 5.391214, 41.383986], [5.592123, 2.844161, 25.910952], [5.549804, 2.720675, 33.644847], [5.546869, 2.598303, 41.383623], [2.786276, 0.147199, 21.989014], [2.750905, 0.143776, 29.775175], [2.756804, 0.072451, 37.513036], [2.820514, -0.071327, 45.281931], [0.036627, 2.929213, 29.772506], [0.036224, 2.865451, 37.513036], [-0.033691, 2.721763, 45.282214]]}}, "run_times": ["r²SCAN relaxation of a strained layer in the DFT code, 4 runs (20 atoms): 37 to 71 s each on 16 vCPUs (AMD EPYC, Intel Xeon).", "r²SCAN bands and permittivity of a strained layer in the DFT code, 2 runs (20 atoms): 71 to 85 s each on 16 vCPUs (Intel Xeon).", "r²SCAN, HSE06, dielectric-dependent hybrid and spin–orbit levels of a strained layer in the DFT code, 2 runs (20 atoms): 96 to 116 s each on 16 vCPUs (AMD EPYC, Intel Xeon).", "r²SCAN relaxation of the superlattice (120 atoms): 597 s on 16 vCPUs (Intel Xeon)."]}